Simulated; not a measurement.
{"formula": "InSn2Bi", "space_group": "R3m", "property": "optical response and colour of a metal", "method": {"name": "r²SCAN+rVV10", "program": "dft", "known_error": "In our tests on 21 metals, its reflectance near 633 nm missed the measured one by 4 percentage points in the median, but by 19 to 28 in copper, TiN and AuAl₂, and in an earlier test by 38 in VN."}, "notes": ["The spectrum is that of independent particles, without local fields or spin–orbit coupling. The free electrons' damping isn't calculated, but taken as 0.1 eV. The transitions between bands are smeared by 0.1 eV, and their lifetimes, which would smooth peaks and dips, are left out.", "A reflectance is a flat surface's at normal incidence, and the colour is that of its mirror reflection in daylight. They and ε are means over polarisations. The film is free-standing and has that mean ε, and the sunlight is AM1.5G. The sphere is far smaller than the wavelength, and a value for a range is a mean over photon energy. The dip is the lowest clear local minimum from 390 to 750 nm, and its place is only rough.", "The lowest plasmon is taken as the first energy at which ε₁ rises through zero with an ε₂ under 2, or under 5 if that zero is sharp. The strongest peak of energy loss can lie far higher. Over 8 eV ε₁ often grazes zero, so the plasmon can be many eV wide, and another zero could have counted. Its energy hasn't been tested against measurement."], "structure": {"cell": {"a": 4.471, "c": 21.042}, "sites": [["In", "3a", 0, 0, 0], ["Sn", "3a", 0, 0, 0.2505], ["Sn", "3a", 0, 0, 0.4082], ["Bi", "3a", 0, 0, 0.8299]], "relaxed_in": "r²SCAN+rVV10", "starting_structure": "a calculated one from the Alexandria database"}, "values": {"unscreened_plasma_energy_of_free_electrons_eV": 7.1, "least_unscreened_plasma_energy_over_polarisations_eV": 5.73, "polarisation_of_plasmon_and_onset": "along c", "lowest_plasmon_eV": 12.43, "interband_onset_eV": null, "reflectance_percent": {"450 nm": 75, "550 nm": 77, "633 nm": 77, "650 nm": 77}, "permittivity_at_633_nm": {"ε1": -22, "ε2": 21}, "dip_in_reflectance": {"wavelength_nm": 480, "reflectance_percent": 72}, "interband_ε2": {"0.5 eV": 131, "0.75 eV": 74, "1 eV": 50, "1.25 eV": 35, "1.5 eV": 28, "2 eV": 20, "3 eV": 10, "5 eV": 3.2}, "plasmonic_quality_−ε1/ε2_at_633_nm": 1.0, "colour_CIELAB": {"L*": 90, "a*": 1, "b*": 1, "C*": 2}, "sunlight_absorbed_by_an_opaque_piece_percent": 21, "daylight_through_a_10_nm_film_percent": 19, "width_of_hyperbolic_range_eV": 0.0, "absorption_of_a_small_sphere_in_water_um2_per_um3": {"400 to 700 nm": 8.8, "700 to 1350 nm": 2.4}, "mean_interband_ε2_from_800_to_2500_nm": 57}, "ground_state": {"method": "r²SCAN+rVV10", "program": "dft", "energy_above_hull_meV_per_atom": 127, "magnetic_order": "none"}, "notes_on_the_results": {"notes": ["The free electrons' plasma energy is 7.10 eV (5.7 across c and 9.2 along c). The plasmon is given for light polarised along c, where the crystal conducts best. With the transitions between bands, the lowest plasmon lies at 12.43 eV, where that polarisation's ε₁ rises through zero and ε₂, with the free electrons' part, is 0.33.", "For light polarised along c, the ε₂ of the transitions between bands is already over 1 at 0.3 eV, the lowest energy that is looked at, so no onset is given. A clear window, in which it stays under 1 just above the plasmon, is looked for only where the plasmon lies under 5 eV.", "At 633 nm, by axis, ε is −14 + 27i across c and −38 + 9.4i along c. Depending on the polarisation, it reflects 69% across c and 93% along c, a contrast of 24 points.", "The absorption of a small sphere of it in water has no strong, clear peak between 0.5 and 5 eV, but rises to 126 μm² per μm³ by 5 eV. The sphere's plasmon needs ε₁ near −3.5 and a small ε₂."]}, "run_times": {"this_property": ["r²SCAN+rVV10 single point with independent-particle optics (4 atoms, 500 k-points, 63 bands, k·p interpolation between the k-points): 75 s on 4 vCPUs (Intel Xeon)."]}}